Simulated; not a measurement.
{"formula": "MgPdPt4", "space_group": "P2_1/m", "property": "relaxed structure and formation energy", "method": {"name": "r²SCAN", "program": "our DFT code", "known_error": "On alloys and other crystals with few anions or none in our tests, it missed measured formation enthalpies by 0.05 eV per atom and volumes by 1.5% on average. Its competing phases and elements may have used any of our builds. Put on one zero, their energies agreed within 0.13 meV per atom in nine of ten, but about one magnetic run in fifty ended in another state."}, "notes": ["A learned potential took the relaxation's first steps, and DFT finished it. No distortion of lower symmetry was looked for, except any that an order of spins or orbitals brings, so the crystal may be unstable against one.", "The values with spin–orbit coupling rest on a further run, with no atom moved. All the others leave it out. In our tests on six compounds, our DFT code and VASP differed by 0.01 eV per atom on average in the coupling's effect on the formation energy.", "The hull is built from a list of measured and predicted phases of these elements, in the same method. Most of those were relaxed by a learned potential and then loosely by DFT, which in a few left the potential's cell as it was.", "In our tests the cohesive energies of 22 transition metals missed by 0.4 eV per atom on average, and a compound carries its elements' errors in proportion.", "The states at the Fermi level are averaged over about 0.1 eV.", "A label such as Pt1 counts that element's sites, in the structure's order.", "The formation energy is relative to hcp Mg, fcc Pd (ferromagnetic in r²SCAN, unlike the real metal; the moments lower that metal by about 10 meV per Pd atom) and fcc Pt.", "Our list of phases has no other structure of this formula, so none was compared."], "structure": {"cell": {"a": 4.859, "b": 5.497, "c": 7.058, "beta": 103.88}, "sites": [["Mg", "2e", 0.2863, 0.25, 0.3371], ["Pd", "2e", 0.7102, 0.25, 0.6583], ["Pt", "2a", 0, 0, 0], ["Pt", "2e", 0.4968, 0.25, 1.0011], ["Pt", "4f", 0.2099, 0.5031, 0.6703]], "relaxed_in": "r²SCAN", "before_relaxation": {"source": "a calculated one from the Alexandria database", "space_group": "P2_1/m", "cell": {"a": 4.877, "b": 5.593, "c": 7.087, "beta": 104}, "sites": [["Mg", "2e", 0.2829, 0.25, 0.3357], ["Pd", "2e", 0.714, 0.25, 0.6588], ["Pt", "2a", 0, 0, 0], ["Pt", "2e", 0.498, 0.25, 0.9998], ["Pt", "4f", 0.2133, 0.5031, 0.6701]]}}, "values": {"formation_energy_eV_per_atom": -0.389, "energy_above_hull_meV_per_atom": 53, "cohesive_energy_eV_per_atom": 5.14, "band_gap_eV": 0.0, "states_at_fermi_level_per_eV_per_atom": 1.03, "unenhanced_sommerfeld_coefficient_mJ_per_K2_per_mol_of_atoms": 2.43, "density_g_per_cm3": 16.53, "volume_Å3_per_atom": 15.25, "magnetic_order": "none", "formation_energy_with_spin_orbit_eV_per_atom": -0.375, "band_gap_with_spin_orbit_eV": 0.0, "states_at_fermi_level_with_spin_orbit_per_eV_per_atom": 0.98, "dimensions_of_bonding": 3, "is_polar": false, "nearest_neighbours_Å": {"Mg–Pd": 2.67, "Pt–Pt": 2.71}, "neighbours": {"Mg": "3 Pd (1 at 2.67 and 2 at 2.75 Å) and 9 Pt at 2.76 to 2.83 Å [anticuboctahedron]", "Pd": "3 Mg (1 at 2.67 and 2 at 2.75 Å) and 9 Pt at 2.78 to 2.85 Å [anticuboctahedron]", "Pt1": "8 Pt at 2.75 to 2.81 Å, 2 Mg at 2.81 Å and 2 Pd at 2.84 Å [cuboctahedron]", "Pt2": "10 Pt at 2.75 to 2.81 Å, 1 Mg at 2.80 Å and 1 Pd at 2.85 Å [cuboctahedron]", "Pt3": "6 Pt at 2.71 to 2.79 Å, 3 Mg (1 at 2.76, 1 at 2.81 and 1 at 2.83 Å) and 3 Pd (1 at 2.78, 1 at 2.79 and 1 at 2.82 Å) [anticuboctahedron]"}, "shortest_distances_of_other_pairs_Å": {"Pd–Pd": 3.81, "Mg–Mg": 3.86}, "lowest_mixture_of_other_formulas": [{"formula": "MgPd2Pt5", "space_group": "I4/mmm", "share_of_atoms": 0.667, "formation_energy_eV_per_atom": -0.351, "structure_is_from": "Alexandria"}, {"formula": "MgPt3", "space_group": "Pm-3m", "share_of_atoms": 0.333, "formation_energy_eV_per_atom": -0.625, "structure_is_from": "the Materials Project"}], "energy_above_that_mixture_meV_per_atom": 53}, "notes_on_the_results": {"notes": ["No lower state came from starting with parallel or opposed spins."]}, "run_times": {"relaxation_and_ground_state": ["The learned potential PET-MAD, first guess at the structure, which DFT may not use (12 atoms): 8 s on 4 vCPUs (AMD EPYC).", "Our DFT code, r²SCAN single point, 2 runs (12 atoms): 44 s (200 k-points, light settings) and 46 s (48 k-points, spin-polarised) on 4 vCPUs (Intel Xeon).", "Our DFT code, r²SCAN single point, 16 runs (12 atoms): from 13 s to 58 s (both of those: 200 k-points, spin-polarised, light settings) on 16 vCPUs, summing to 5.2 min.", "Our DFT code, r²SCAN relaxation, 2 runs (12 atoms): 18 s (216 k-points, 5 steps) and 35 s (490 k-points, 4 steps) on 16 vCPUs (Intel Xeon).", "Our DFT code, r²SCAN single point with band energies (12 atoms, 240 k-points, bands at 338 k-points): 18 s on 16 vCPUs (AMD EPYC).", "Our DFT code, r²SCAN single point with density of states (12 atoms, 96 k-points, 768-point k-mesh for the density of states): 10 s on 16 vCPUs (AMD EPYC).", "Our DFT code, r²SCAN+SOC single point with density of states (12 atoms, 96 k-points, 768-point k-mesh for the density of states): 54 s on 16 vCPUs (Intel Xeon).", "Together these used 2.1 vCPU-hours."]}}